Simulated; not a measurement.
{"formula": "NbCo4Ir", "space_group": "F-43m", "property": "Bader charges", "method": {"name": "r²SCAN, with Bader's analysis of the density", "program": "our DFT code", "known_error": "In our tests on over 100 crystals, our DFT code's and VASP's mean charges of an element differed by 0.01 e in the median, and by about 0.3 e at most, in perchlorates, where our DFT code's match a calculation with all the electrons."}, "notes": ["A Bader charge is not an oxidation state: in a salt it's usually smaller, and in an alloy it also counts how the atoms share the space.", "Our own script averages the atoms' charges, and gives any maximum of the density on a bond between two like atoms of a non-metal or metalloid to those atoms.", "Electrons between the atoms, as in an electride, count as an atom's unless the density has a maximum there.", "The values leave out spin–orbit coupling.", "The remaining notes are on the crystal's structure and ground state.", "r²SCAN puts the magnetic metals Cr, Fe and Co too low in energy beside many of their compounds, so one that has been made can seem unstable, most of all where that element is among its competing phases.", "r²SCAN can give a metal moments that are too large, or that the real one lacks, and can choose the wrong order."], "structure": {"cell": {"a": 6.674}, "sites": [["Nb", "4a", 0, 0, 0], ["Co", "16e", 0.6246, 0.6246, 0.6246], ["Ir", "4c", 0.25, 0.25, 0.25]], "relaxed_in": "r²SCAN", "starting_structure": "a calculated one from the Alexandria database"}, "values": {"mean_charges_e": {"Nb": 1.33, "Co": -0.07, "Ir": -1.04}, "mean_basin_volumes_Å3": {"Nb": 12.7, "Co": 10.7, "Ir": 18.8}}, "ground_state": {"method": "r²SCAN", "program": "our DFT code", "energy_above_hull_meV_per_atom": 16, "magnetic_order": "ferromagnetic"}, "run_times": {"this_property": ["Our DFT code, r²SCAN single point with Bader charges (6 atoms, 11×11×11 k-mesh, spin-polarised): 80 s on 4 vCPUs (AMD EPYC)."]}}